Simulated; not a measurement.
{"formula": "SrY2Te4", "space_group": "P2/m", "property": "band gap under pressure", "method": {"name": "r²SCAN+rVV10, from cells of slightly less and more volume with the shape and atoms relaxed, at 0 K", "program": "dft", "known_error": "In our tests of r²SCAN on nine mostly stiff crystals without moments, the gap's dE/d ln V was on average 1.0 eV from the measured one and its dE/dP 7 meV per GPa, though a soft crystal's error per GPa can be many times that."}, "notes": ["The slopes leave out spin–orbit coupling, which can change them.", "The remaining notes are on the crystal's structure and ground state.", "Without spin–orbit coupling, a narrow gap in r²SCAN+rVV10 of a compound of Sb, Te, Hg or Tl can be too wide as well as too narrow.", "With spin–orbit coupling a gap in r²SCAN+rVV10 is usually too narrow, so it needn't be nearer the real one than the gap without."], "caution": "The crystal's structure or ground state is in some doubt; see the notes after the results.", "structure": {"cell": {"a": 7.536, "b": 4.436, "c": 7.993, "beta": 107.76}, "sites": [["Sr", "1a", 0, 0, 0], ["Y", "1f", 0, 0.5, 0.5], ["Y", "1g", 0.5, 0, 0.5], ["Te", "2m", 0.2447, 0, 0.7279], ["Te", "2n", 0.2644, 0.5, 0.2664]], "relaxed_in": "r²SCAN+rVV10", "starting_structure": "a calculated one, made by putting other elements into a structure from the Materials Project or the Crystallography Open Database and relaxing it with the learned potential PET-OMat"}, "values": {"gap_slope_with_pressure_meV_per_GPa": -76.4, "gap_slope_with_log_volume_eV": 2.61, "least_direct_gap_slope_with_log_volume_eV": 2.61, "hydrostatic_bulk_modulus_GPa": 34.1}, "ground_state": {"method": "r²SCAN+rVV10", "program": "dft", "energy_above_hull_meV_per_atom": 17, "band_gap_eV": 0.99, "band_gap_with_spin_orbit_eV": 0.73, "magnetic_order": "none"}, "notes_on_the_results": {"notes": ["With 2% less and more volume (steps of 0.02 in ln V), and the shape and atoms relaxed, the pressure changes by +0.71 and −0.65 GPa, which is a bulk modulus of 34.1 GPa. Each 1% of volume changes a by 0.27%, b by 0.28% and c by 0.41%, and the angles too.", "The r²SCAN+rVV10 gap changes by −54 meV when squeezed and by +50 meV when stretched, so dE/d ln V is 2.61 eV and dE/dP is −76.4 meV per GPa.", "The gap stays direct, so the least direct gap has nearly the same slope.", "The remaining notes are on the crystal's structure and ground state.", "The crystal lies 17 meV per atom above another structure of this formula, one built by analogy with a form of BaY₂Te₄, in space group Pnma."]}, "run_times": {"this_property": ["r²SCAN+rVV10 relaxation in a fixed cell, 7 runs (7 atoms, 144 k-points): from 8 s (2 steps) to 16 s (3 steps) on 16 vCPUs, summing to 81 s.", "r²SCAN+rVV10 single point with band energies, 3 runs (7 atoms, bands at 46 k-points): from 11 s (36 k-points) to 18 s (100 k-points) on 4 vCPUs (AMD EPYC), summing to 43 s.", "Together these used 24 vCPU-minutes."]}}